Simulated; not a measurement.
{"formula": "Rb2SrPb2S4", "space_group": "C2/m", "property": "band gap", "method": {"name": "HSE06, without phonons or spin–orbit coupling, but for the values that name the coupling", "program": "dft", "known_error": "In our tests on 150 semiconductors to which it gave 1 to 4 eV, HSE06 missed the measured gap by 0.3 eV on average, and was up to about 1 eV too narrow in ionic ones."}, "notes": ["The change that spin–orbit coupling makes to the gap is from HSE06 made self-consistent with it.", "In our tests on 16 gaps under 4 eV, HSE06 with the coupling was 0.2 eV narrower than measured on average, and it can be 1 eV narrower in an ionic crystal."], "caution": "The crystal's structure or ground state is in some doubt; see the notes after the results.", "structure": {"cell": {"a": 17.999, "b": 4.159, "c": 8.406, "beta": 117.18}, "sites": [["Rb", "4i", 0.1138, 0, 0.6831], ["Sr", "2a", 0, 0, 0], ["Pb", "4i", 0.3134, 0, 0.6717], ["S", "4i", 0.1834, 0, 0.1185], ["S", "4i", 0.4665, 0, 0.7158]], "relaxed_in": "r²SCAN+rVV10", "starting_structure": "a calculated one from the Alexandria database"}, "values": {"band_gap_eV": 1.95, "gap_type": "direct", "valence_top_at": "Γ", "conduction_bottom_at": "Γ", "least_direct_gap_eV": 1.95, "band_gap_with_spin_orbit_eV": 1.8, "least_direct_gap_with_spin_orbit_eV": 1.8}, "ground_state": {"method": "r²SCAN+rVV10", "program": "dft", "energy_above_hull_meV_per_atom": 40, "band_gap_eV": 1.61, "band_gap_with_spin_orbit_eV": 1.47, "magnetic_order": "none"}, "notes_on_the_results": {"notes": ["The remaining notes are on the crystal's structure and ground state.", "The crystal's relaxation moved far from the starting structure.", "The crystal's strongest bonds, judged by their lengths, formed layers before its relaxation, and now form a three-dimensional network."]}, "run_times": {"this_property": ["HSE06 single point with band energies, 2 runs (9 atoms): 12 s (15 k-points, bands at 2 k-points) and 13 s (36 k-points, bands at 3 k-points) on 16 vCPUs (AMD EPYC).", "HSE06+SOC single point with band energies (9 atoms, 15 k-points, bands at 2 k-points): 34 s on 16 vCPUs (AMD EPYC).", "Together these used 16 vCPU-minutes."]}}